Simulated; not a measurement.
{"formula": "YP", "space_group": "Fm-3m", "property": "surface energy and work function", "of": {"face": "(1 1 0)", "termination": "half a plane of YP, with YP at 2.01 Å beneath it as cut"}, "method": {"name": "r²SCAN on a slab", "program": "dft", "known_error": "In our r²SCAN tests, work functions were 0.2 eV too low on average and up to 0.7 (37 faces of 16 crystals), and five elements' mean surface energies within 21% of measurement; compounds' are untested."}, "notes": ["The surface stress is rough: in our test on one face of a metal, it went from 0.8 to 1.9 N/m with the mesh and the thickness.", "The cut leaves half of one plane on each side, and a face that ends in a whole plane can have very different values.", "The cut breaks 17.5 Y–P (2.84 Å) bonds per nm², for the two new faces together.", "The slab is bare and stoichiometric. A learned potential (PET-OMat) chose its cut and starting positions, from which r²SCAN relaxed it. A reconstruction may have been missed, and no other thickness was tried."], "values": {"surface_energy_J_per_m2": 1.27, "work_function_eV": 4.03, "tensile_surface_stress_averaged_over_directions_N_per_m": 0.6, "outer_atoms_move_out_from_slab_middle_A": {"Y": -0.24, "P": -0.05}}, "structure": {"cell": {"a": 5.683}, "sites": [["Y", "4a", 0, 0, 0], ["P", "4b", 0.5, 0.5, 0.5]], "relaxed_in": "r²SCAN", "starting_structure": "a measured one from the Crystallography Open Database", "slab": {"atoms": 32, "thickness_A": 16.1, "surface_cell": {"a": 5.68, "b": 8.04, "gamma": 90.0}}}, "ground_state": {"method": "r²SCAN", "program": "dft", "energy_above_hull_meV_per_atom": 0, "magnetic_order": "none"}, "notes_on_the_results": {"notes": ["The slab has a gap of 0.12 eV, at whose middle the Fermi level is taken.", "Another cut of this face gives 1.61 J/m²."]}, "run_times": {"this_property": ["The learned potential PET-OMat, first guess at the structure, which DFT may not use (2 atoms): 9 s on 4 vCPUs (AMD EPYC).", "The learned potential PET-OMat, screening and relaxations of candidate slabs, 3 runs (at most 112 atoms): from 20 s (1 face) to 33 s (7 faces) on 16 vCPUs, summing to 77 s.", "r²SCAN relaxation in a fixed cell, 5 runs (cell with vacuum): from 7 s (12 atoms, 81 k-points, 4 steps) to 25 s (32 atoms, 35 k-points, 4 steps) on 16 vCPUs (AMD EPYC), summing to 87 s.", "r²SCAN single point, 5 runs: from 20 s (2 atoms, 4,508 k-points) to 44 s (4 atoms, 2,240 k-points) on 4 vCPUs (AMD EPYC), summing to 2.8 min.", "r²SCAN single point, 4 runs (cell with vacuum): from 17 s (20 atoms, 112 k-points) to 36 s (32 atoms, 70 k-points) on 16 vCPUs (AMD EPYC), summing to 90 s.", "r²SCAN single point with band energies (32 atoms, 70 k-points, bands at 22 k-points, cell with vacuum): 33 s on 16 vCPUs (AMD EPYC).", "Together these used 88 vCPU-minutes.", "These runs were for 5 cuts of its faces together."]}}